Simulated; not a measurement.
{"formula": "Y3AsTe3", "space_group": "P6_3/m", "property": "Bader charges", "method": {"name": "r²SCAN+rVV10, with Bader's analysis of the density", "program": "our DFT code", "known_error": "In our tests on over 100 crystals, our DFT code's and VASP's mean charges of an element differed by 0.01 e in the median, and by about 0.3 e at most, in perchlorates, where our DFT code's match a calculation with all the electrons."}, "notes": ["A Bader charge is not an oxidation state: in a salt it's usually smaller, and in an alloy it also counts how the atoms share the space.", "Our own script averages the atoms' charges, and gives any maximum of the density on a bond between two like atoms of a non-metal or metalloid to those atoms.", "The values leave out spin–orbit coupling.", "The remaining notes are on the crystal's structure and ground state.", "The ground state's two gaps alone don't show whether spin–orbit coupling has inverted the bands.", "With spin–orbit coupling a gap in r²SCAN+rVV10 is usually too narrow, unless the bands are inverted, so it needn't be nearer the real one than the gap without."], "caution": "The crystal's structure or ground state is in some doubt; see the notes after the results.", "values": {"mean_charges_e": {"Y": 1.84, "As": -1.81, "Te": -1.24}, "mean_basin_volumes_Å3": {"Y": 16.3, "As": 35.6, "Te": 48.3}}, "structure": {"cell": {"a": 11.905, "c": 4.155}, "sites": [["Y", "6h", 0.4901, 0.1485, 0.25], ["As", "2c", "1/3", "2/3", 0.25], ["Te", "6h", 0.36, 0.3159, 0.25]], "relaxed_in": "r²SCAN+rVV10", "starting_structure": "a calculated one from the Open Quantum Materials Database"}, "ground_state": {"method": "r²SCAN+rVV10", "program": "our DFT code", "energy_above_hull_meV_per_atom": 125, "magnetic_order": "none"}, "notes_on_the_results": {"notes": ["The basins leave out 10% of the cell, where the density is under 0.001 electrons per bohr³.", "The remaining notes are on the crystal's structure and ground state.", "In r²SCAN+rVV10, a gap as narrow as this crystal's is often half the real one, or less."]}, "run_times": {"this_property": ["Our DFT code, r²SCAN+rVV10 single point with Bader charges (14 atoms, 144 k-points): 15 s on 16 vCPUs (AMD EPYC)."]}}